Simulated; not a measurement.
{"property": "capture of carriers at a defect's level", "host": "α-quartz SiO₂", "formula": "SiO2", "space_group": "P3_221", "defect": "N on a site of O next to an interstitial Cu", "symbol": "N_O–Cu_i", "level": "(+1/0)", "series": ["Capture at the levels of N_O–Cu_i in α-quartz SiO₂", "Capture at the (+1/0) level of N_O in α-quartz SiO₂, alone and with a neighbouring defect", "Capture at the (+1/0) level of Cu_i in α-quartz SiO₂, alone and with a neighbouring defect"], "method": "Every value is calculated by DFT, and not measured, in our plane-wave PAW DFT code. Each is under its method's name: the screened hybrid HSE06; DD-r²SCAN, which is r²SCAN with a share of 1/ε∞ = 0.417 of unscreened exact exchange; the middle-range hybrid HISS; or plain r²SCAN, whose gap is too narrow. The cell has 144 sites, on r²SCAN's lattice, with one mean-value k-point and smooth cutoffs centred on 510 eV (HSE06 and HISS) and 540 eV (DD-r²SCAN and r²SCAN). Each charge's start came from a search of many sites, shapes and spins in r²SCAN and HSE06, on an earlier build. HSE06 relaxed those starts. To find two states that a downhill path joins, one charge's structure is then given the other charge and relaxed. Each method relaxed both states at those spins, and followed each along the line through the minima, with closed shells kept unpolarised. Lower electronic states were searched for at both minima's structures, and not at the other points. The points take a looser SCF tolerance than the default, which moved a test's energy by under 0.2 meV. Where the carrier leaves its orbital on the defect, the difference of the two curves is extended as a straight line. Levels have Kumagai and Oba's correction (Phys. Rev. B 89, 195205), and count from that method's own band edges. The ions beyond the cell are added, as a second vibration that a point charge displaces, to the relaxation energies, Huang–Rhys factors, light, barriers and cross-sections. Cross-sections follow Alkauskas, Yan and Van de Walle (Phys. Rev. B 90, 075202), on each method's anharmonic curves. All take HSE06's electron–phonon coupling with the bands within 26 meV of the edge, uncorrected for the cell's charge, and a point charge's Sommerfeld factor at HSE06's harmonic mean mass. That analysis is by our own code. There is no spin–orbit coupling, dispersion term, vibrational entropy or narrowing of the gap by vibrations.", "lab_check": {"result": "This kind missed most of the marks that were set before it was compared with measurements. Only its levels passed. The figures are HSE06's, mostly for Si, Ge and GaN, and no gate oxide or silicon nitride was checked.", "levels": "Passed in HSE06 and DD-r²SCAN, and missed in the other two. 55 of 57 were found, and missed by 0.13 eV on average (10% of the gap), and by up to 0.67. DD-r²SCAN's missed by 0.13, HISS's by 0.18 and r²SCAN's by 0.28. Differences within a host missed by 0.14 eV, which is 90% of their mean size, though those over 0.2 eV had the right sign in 93% of pairs. The only three in oxides (Ga₂O₃ and ZnO) were all about 0.4 eV too shallow (34 to 71% of their depth). HSE06's gaps of GaN and AlN are 8% too narrow, and the other hybrids' 5 to 16% too wide. Oxides' gaps may be further off.", "relaxation_energies": "Missed. 20 were too large by 0.17 eV on average (53% of the measured mean), as an offset and not a factor, and the other hybrids' were larger still. In GaN about 0.07 eV of that comes from how the measured ones are defined. Changes within a host were good to 28%, and those over 0.1 eV had the right sign in 96% of pairs. Ten phonon energies were 37% too low, largely as they leave out the ions beyond the cell.", "light": "Missed. All 16 energies were too low, by 0.45 eV on average (17%; DD-r²SCAN's missed by 12% and HISS's by 11%) and by up to 1.3 in ZnO, though changes over 0.2 eV within a host all had the right sign. Ten widths in GaN were within 11% on average, but their order was unreliable.", "cross_sections": "Missed badly. 30 of 44 got a value. The 16 that release under three times their relaxation energy were off by a median factor of 10, and by up to 10⁵. The other 14 were off by a median factor of about 6,000, and by up to 10¹⁰ or more, nearly all too low, as were all 7 at attractive centres.", "barriers": "Missed. The cross-sections' own had a value for only 11, which missed by 0.02 eV on average, or as much as their size. Of the 16 classical barriers on the curves, 8 were under 0.1 eV, and the rest were 0.12 to 2.3 eV. So a high barrier or a small cross-section here doesn't show that the real capture is slow."}, "known_error": "A random sample, of 69 levels of 25 defects, was repeated in HSE06 in a cell about twice as large, at one k-point. In gaps over 2 eV the levels moved by 0.3% of the gap on average, the relaxation energies by 1.5% of their mean and the barriers by 5% of theirs. In narrower gaps those were 1.3%, 7% and 27%, the last mostly in a few cases. Cross-sections typically moved under twofold, but at worst by over 10⁵ (in Ge). By the later, fuller set of those repeats, about one in nine distances between the minima, and one in seven Huang–Rhys factors, moved by 10% or more. Searching 26 crossings in all coordinates changed their barriers by about 20% of their mean, and lowered 5 by over 0.1 eV. In a small cell, VASP's HSE06 repeated 172 sums of the two relaxation energies to 0.3% of their mean in the wider gaps, and to 0.5% in the narrower. In one more it ended in another electronic state, and was 55% higher. A barrier that rests on an extended curve is rough. Searching 61 defects again, with three times the random moves, found a lower state at 7 of their 183 stable charges (4%).", "definitions": "Q is the mass-weighted distance along the straight line from the higher charge's minimum (x = 0) to the lower's (x = 1). A charge's relaxation energy is its energy at the other's structure above its own minimum. Its phonon energy is from the cell's curvature along Q about that minimum, and its Huang–Rhys factor counts the phonons in its relaxation. A barrier on the curves is the least classical energy at which the two states meet, with the carrier at its band's edge. Tunnelling or a crossing off the line can make a real activation energy far lower, and a repulsive centre's field adds to it. Marcus's is (released − λ)²/4λ, for the mean relaxation energy λ, where the two are within twofold. A capture is inverted if it releases more than the final charge's relaxation energy. Light's energies are vertical ones, between the level and that band's edge. They're given where they lie in the gap and both charges keep the carrier on the defect, and don't show that it glows. A width is at half height, for a Gaussian. It takes one vibration along the line for all those in the cell, and so is narrower than they would give wherever soft and stiff ones both take part. A cross-section is for direct capture by many phonons alone, into one final structure, and is the coefficient over √(3kT/m), with the density-of-states mass. It leaves out capture through excited or hydrogen-like states, other vibrations, Auger capture and light, so a real one can be far larger. The carrier is taken to be in its band, though many oxides trap holes by themselves. A host's atom between the sites, with an empty site beside it, has sometimes just swung aside by about 1 Å, with its bonds whole. A small v is a vacancy.", "notes_with_values_in_HSE06_unless_they_name_another_method": ["Some of these results are doubtful; see the notes after them."], "band_gap_eV": {"HSE06": 7.82, "DD-r²SCAN": 10.58, "HISS": 8.97, "r²SCAN": 6.61}, "level_above_valence_band_eV": {"HSE06": 2.95, "DD-r²SCAN": 5.0, "HISS": 3.56, "r²SCAN": 2.17}, "distance_between_the_minima_u½Å": {"HSE06": 4.06, "DD-r²SCAN": 4.24, "HISS": 4.22, "r²SCAN": 4.99}, "longest_move_of_an_atom_Å": {"HSE06": 0.4, "DD-r²SCAN": 0.43, "HISS": 0.43, "r²SCAN": 0.54}, "part_of_each_relaxation_energy_from_ions_beyond_the_cell_eV": 0.33, "states": [{"charge": 1, "net_spin_μB": 1, "structure_in_HSE06": "One Cu lies between the sites, with 1 N at 1.82 Å and 3 O at 1.94 to 2.30 Å. One N lies on a 2-fold site of O, with 2 Si at 1.67 to 1.68 Å and 1 Cu at 1.82 Å. Those two atoms are 1.82 Å apart.", "relaxation_energy_eV": {"HSE06": 1.17, "DD-r²SCAN": 1.22, "HISS": 1.22, "r²SCAN": 1.12}, "phonon_energy_meV": {"HSE06": 24, "DD-r²SCAN": 23, "HISS": 24, "r²SCAN": 20}, "Huang_Rhys_factor": {"HSE06": 38.0, "DD-r²SCAN": 40.0, "HISS": 40.0, "r²SCAN": 41.0}}, {"charge": 0, "net_spin_μB": 0, "structure_in_HSE06": "One Cu lies between the sites, with 1 N at 1.84 Å and 1 O at 1.91 Å. One N lies on a 2-fold site of O, with 2 Si at 1.65 Å and 1 Cu at 1.84 Å. Those two atoms are 1.84 Å apart.", "relaxation_energy_eV": {"HSE06": 1.22, "DD-r²SCAN": 1.29, "HISS": 1.31, "r²SCAN": 1.2}, "phonon_energy_meV": {"HSE06": 21, "DD-r²SCAN": 21, "HISS": 21, "r²SCAN": 18}, "Huang_Rhys_factor": {"HSE06": 44.0, "DD-r²SCAN": 48.0, "HISS": 48.0, "r²SCAN": 52.0}}], "electron_capture": {"reaction": "N_O–Cu_i(+1) + e⁻ → N_O–Cu_i(0)", "centre": "attractive", "energy_released_eV": {"HSE06": 4.88, "DD-r²SCAN": 5.58, "HISS": 5.42, "r²SCAN": 4.44}, "barrier_rests_on_an_extended_curve_in": "HSE06, HISS and r²SCAN", "barrier_on_the_curves_eV": {"HSE06": "over 2.5", "DD-r²SCAN": "over 2.5", "HISS": "over 2.5", "r²SCAN": "over 2.5"}, "Marcus's_barrier_eV": {"HSE06": "over 2.5", "DD-r²SCAN": "over 2.5", "HISS": "over 2.5", "r²SCAN": 2.31}, "emitted_light_eV": {"HSE06": 3.66, "DD-r²SCAN": 4.28, "HISS": 4.11, "r²SCAN": 3.24}, "its_width_at_0_K_eV": {"HSE06": 0.57, "DD-r²SCAN": 0.58, "HISS": 0.59, "r²SCAN": 0.54}, "absorbed_light_that_frees_the_carrier_eV": {"HSE06": 6.04, "DD-r²SCAN": 6.79, "HISS": 6.63, "r²SCAN": 5.56}, "doubts_on_the_cross_section": "In HSE06 the capture releases over three times its relaxation energy, where one vibration gives far too little, and other routes usually take over. An attractive centre often captures much faster through its hydrogen-like states.", "direct_multiphonon_cross_section_at_300_K_cm²": {"HSE06": "under 1e-24", "DD-r²SCAN": "under 1e-24", "HISS": "under 1e-24"}, "in_HSE06": {"coupling_eV_per_u½Å": 0.015, "coupling_taken_at": "N_O–Cu_i(0)", "Sommerfeld_factor_at_300_K": 25.0}}, "hole_capture": {"reaction": "N_O–Cu_i(0) + h⁺ → N_O–Cu_i(+1)", "centre": "neutral", "energy_released_eV": {"HSE06": 2.95, "DD-r²SCAN": 5.0, "HISS": 3.56, "r²SCAN": 2.17}, "barrier_rests_on_an_extended_curve_in": "HSE06, HISS and r²SCAN", "barrier_on_the_curves_eV": {"DD-r²SCAN": "over 2.5"}, "Marcus's_barrier_eV": {"HSE06": 0.65, "DD-r²SCAN": "over 2.5", "HISS": 1.05, "r²SCAN": 0.22}, "emitted_light_eV": {"HSE06": 1.78, "DD-r²SCAN": 3.79, "HISS": 2.34, "r²SCAN": 1.04}, "its_width_at_0_K_eV": {"HSE06": 0.55, "DD-r²SCAN": 0.55, "HISS": 0.55, "r²SCAN": 0.53}, "absorbed_light_that_frees_the_carrier_eV": {"HSE06": 4.16, "DD-r²SCAN": 6.3, "HISS": 4.86, "r²SCAN": 3.37}, "direct_multiphonon_cross_section_at_300_K_cm²": {"HSE06": 1.2e-21, "DD-r²SCAN": "under 1e-24", "HISS": "under 1e-24"}, "in_HSE06": {"coupling_eV_per_u½Å": 0.0037, "coupling_taken_at": "N_O–Cu_i(+1)", "Sommerfeld_factor_at_300_K": 1.0, "coefficient_at_300_K_cm³_per_s": 6.6e-15, "cross_section_cm²": {"150 K": 3.5e-22, "450 K": 4.6e-21}, "its_activation_energy_near_300_K_eV": 0.07}}, "agreement_between_methods": {"the_level_lies": {"in the gap's lower half": "HSE06, DD-r²SCAN, HISS and r²SCAN"}, "the_lower_barrier_on_the_curves_is": {"the hole's": "HSE06, HISS and r²SCAN", "neither, within 0.05 eV or both too high": "DD-r²SCAN"}, "the_electron's_capture_is": {"inverted": "HSE06, DD-r²SCAN, HISS and r²SCAN"}, "the_hole's_capture_is": {"inverted": "HSE06, DD-r²SCAN, HISS and r²SCAN"}, "range_of_λ_among_the_hybrids_as_percent_of_its_mean": 6}, "atoms_in_HSE06": {"orbital_that_takes_the_carrier": "By Löwdin's projections at x = 0.5 and one k-point, which can make like atoms differ, it has 66% on Cu1 (mostly d) and 16% on N1 (mostly p), and 0% on the half of the atoms that is furthest from the defect.", "bonds_and_near_distances_that_change_most_Å_from_+1_to_0": ["O2–Cu1 2.213 → 2.750", "O3–Cu1 2.298 → 2.659", "Si3–O2 1.642 → 1.601", "Si4–O3 1.658 → 1.624", "O2–Si1 1.679 → 1.649", "Si1–O5 1.596 → 1.622"], "columns": "atom | place at x = 0, in Å from the defect's middle | move to x = 1, in Å | moments at x = 0 and 1, in μB | Bader charges likewise", "nearest_atoms": ["Cu1 | -0.74 0.47 -0.23 | -0.13 -0.10 0.26 | 0.68 0.00 | 1.17 0.63", "N1 | 0.74 -0.47 0.23 | -0.02 -0.03 0.00 | 0.14 0.00 | -2.06 -2.20", "Si1 | 0.64 -1.67 -0.93 | 0.00 0.02 -0.01 | 0.01 0.00 | 3.31 3.31", "Si2 | 1.76 0.66 0.94 | -0.05 0.00 -0.06 | 0.02 0.00 | 3.31 3.31", "O1 | -2.46 1.37 -0.27 | -0.02 0.02 0.06 | 0.02 0.00 | -1.62 -1.64", "O2 | -0.54 -0.97 -1.90 | 0.17 -0.23 -0.27 | 0.05 0.00 | -1.63 -1.69", "O3 | -0.54 2.36 -1.53 | 0.02 0.13 -0.02 | 0.01 0.00 | -1.65 -1.68", "O4 | -2.38 0.04 1.91 | -0.17 0.00 0.14 | 0.01 0.00 | -1.67 -1.68", "Si3 | -1.93 -1.30 -2.70 | 0.07 -0.04 -0.04 | 0.00 0.00 | 3.35 3.35", "Si4 | 0.54 2.90 -2.67 | 0.01 0.03 -0.02 | 0.00 0.00 | 3.35 3.35"]}, "curves_in_HSE06": {"columns": "x | Q in u½Å | the cell's energy in eV above its own minimum, of N_O–Cu_i(+1) | of N_O–Cu_i(0). Brackets mark a point that the curve leaves out, as one charge's electrons are changing their state there or before it, and a dash one that wasn't obtained.", "points": ["-1.20 | -4.87 | 2.658 | (5.585)", "-0.95 | -3.84 | 1.451 | 3.997", "-0.67 | -2.73 | 0.646 | 2.739", "-0.38 | -1.55 | 0.183 | 1.764", "0.00 | 0.00 | 0.000 | 0.884", "0.25 | 1.01 | 0.062 | 0.491", "0.50 | 2.03 | 0.232 | 0.218", "0.75 | 3.04 | 0.492 | 0.055", "1.00 | 4.06 | 0.833 | 0.000", "1.40 | 5.68 | (1.516) | 0.146", "1.81 | 7.33 | – | 0.615", "2.20 | 8.93 | – | 1.417", "2.60 | 10.55 | – | 2.614"]}, "host_crystal": {"primitive_cell_Å": ["4.9192 0.0000 0.0000", "-2.4596 4.2602 0.0000", "0.0000 0.0000 5.4160"], "supercell_matrix": [[-2, 1, 0], [-2, -3, 0], [2, 1, 2]], "nearest_image_Å": 13, "means_over_directions_in_r²SCAN": {"optical_permittivity": 2.4, "static_permittivity": 4.5, "mean_longitudinal_optical_phonon_meV": 124}, "masses_of_one_band_and_valley_in_HSE06": {"electron": {"density_of_states": 0.49, "harmonic_mean": 0.49}, "hole": {"density_of_states": 4.2, "harmonic_mean": 3.0}}}, "notes_on_the_results": {"notes_with_values_in_HSE06_unless_they_name_another_method": ["In r²SCAN an atom ended over 0.25 Å from its start, so the values are for another structure than HSE06's.", "A level that involves a strongly relaxed state can depend on the cell. "]}, "run_times": ["HSE06 relaxation and search for lower electronic states in our DFT code, 3 runs (145 atoms): 20 to 34 s each on one H100.", "HSE06 in our DFT code: both charges' relaxations, the points of both curves, and the searches for lower electronic states (145 atoms): 146 s on one H100.", "HSE06 relaxation of the perfect supercell, and band edges in the primitive cell, in our DFT code (144 atoms): 15 s on one H200.", "HSE06 electron–phonon couplings with the band edges in our DFT code (145 atoms): 113 s on one H100.", "DD-r²SCAN in our DFT code: both charges' relaxations, the points of both curves, and the searches for lower electronic states (145 atoms): 262 s on one H100.", "DD-r²SCAN relaxation of the perfect supercell, and band edges in the primitive cell, in our DFT code (144 atoms): 14 s on one H200.", "HISS in our DFT code: both charges' relaxations, the points of both curves, and the searches for lower electronic states (145 atoms): 219 s on one H100.", "HISS relaxation of the perfect supercell, and band edges in the primitive cell, in our DFT code (144 atoms): 24 s on one H200.", "r²SCAN in our DFT code: both charges' relaxations, the points of both curves, and the searches for lower electronic states (145 atoms): 719 s on 32 vCPUs (AMD EPYC 9755).", "r²SCAN relaxation of the perfect supercell, and band edges in the primitive cell, in our DFT code (144 atoms): 10 s on 32 vCPUs (AMD EPYC)."]}